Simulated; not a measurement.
{"step": "Si3H8* → SiH3SiH2SiH2* + H*", "covered_by": "CO*, 6 in the cell, or 5.7 a nm²", "face": "δ-Ni₂Si(100)", "about": "Part of a network of reactions for the thermal atomic layer deposition of Ni2Si on itself. The slab was cut from the crystal at rev-vdW-DF2's lattice (a = 5.016, b = 3.715, c = 7.040 Å), and is 6.9 Å thick, with its lowest 44% of atoms held and Ni outermost. In rev-vdW-DF2 it had the lowest surface energy, by only 1 to 3%, of 57 endings of 9 low-index faces that aren't polar, each in its smallest cell, at chemical potentials midway between those of the film's equilibria with its two neighbouring solids. In rev-vdW-DF2's tests of this slab with Cl, CO and an adatom, a finer k-mesh than the energies' moved an energy of adsorption by up to 0.007 eV (0.5%), a wider cell (where the site was the same) by 0.009 eV (0.7%), and more held layers by 0.07 eV (5.0%), where the percentages are of those energies' mean size. The film is taken to be this form of the crystal, though it may grow in another, or be amorphous.", "method": "Plane-wave PAW DFT in our DFT code. rev-vdW-DF2 made the structures and vibrations, from starts that learned potentials proposed, and r²SCAN+rVV10, optB88-vdW and RPBE are single points on those structures. optB88-vdW is close kin to rev-vdW-DF2, so their agreement shows little. RPBE has no dispersion, so it binds large fragments too weakly, to the slab and to each other. A star marks what is adsorbed. Energies are electronic, with no zero-point energy unless they say so. PET-MAD ran with D3 dispersion. The slab is Ni48Si24, with its lowest 32 atoms held, in a cell of 1.05 nm² by 25 Å, with a dipole correction. Its k-mesh is 2×2 shifted for structures and 3×3 for energies, which are extrapolated from a Gaussian smearing of 0.2 eV. Each energy had a search for lower electronic states. rev-vdW-DF2's also tested for a magnet, and the other methods have spin only where it found one. In a bond or a structure the slab's atoms are marked (s) and the layer's (l), and z is from the slab's highest atom under the layer alone. Atoms count as bonded within 1.22 times the sum of their covalent radii plus 0.1 Å, and hollows of different stacking aren't told apart. Wavenumbers are with the slab held still, so by the reduced mass the stretch of a bond to one of its atoms is too low, by up to about half where that atom is much the lighter. The layer is held still too, so the stretch of a heavy atom's bond to one of its light atoms can be several times too low. The layer's copies are spectators, and whatever the equation names is added to them. Every structure has that same count, which stay whole on the slab but are arranged anew, and its energy is taken against the layer alone, as its own search arranged it, which needn't be the lowest way. What is added can squeeze the spectators into the rest of a small cell, which can cost more than on a wide face at this coverage. Only a metal atom that is added, bare or in a complex, may bond to spectators, and not if one of its ligands is their like. Any other bond to one counts as another species, and so as another step. Whether such a layer would form, or last at a process's temperature, isn't tested here. Each reactant and product is at its lowest found, in a cell of its own with the whole layer. But Si3H8* was sought by landing the free molecule, so a lower form may lie behind a barrier. A path may pass through such a form, and the values still count from the given one.", "the_layer_alone_in_rev-vdW-DF2": {"copies_by_their_bonds": {"C to 1 Ni": 6}}, "search": "The learned potential PET-MAD began 18 scans and 40 guesses with the bonds half made, tried tops in 64 further arrangements of the spectators, and refined the lowest. DFT tried 3 of its lowest paths, and a lower one may exist. Moves between sites, of the spectators too, are taken to be faster than the step.", "known_errors": ["Against 15 barriers of small molecules on Ru, Rh, Ir and NiAl, derived from measurements (three are those of functionals that match molecular beams, one of them RPBE), the mean absolute error was 0.41 eV (46% of the mean size) in rev-vdW-DF2, 0.50 (55%) in r²SCAN+rVV10, 0.35 (39%) in optB88-vdW and 0.16 (18%) in RPBE. On average rev-vdW-DF2 put the 7 from the gas 0.56 eV (77%) too low, the 5 splittings on the surface 0.29 eV (31%) too low and the 3 recombinations 0.28 eV (22%) too high. In rev-vdW-DF2, 29 differences between them of over 0.2 eV (0.87 on average) were 58% off, and 86% had the right sign. So rev-vdW-DF2 missed our pass mark (0.2 eV and 25%, with differences under 50% off and 85% right in sign). RPBE met it. Trends between faces are barely tested. No measured case had a halogen, a precursor or a large ligand, or was on Mo or a silicide.", "That check is of clean faces. Among spectators only two values were checked, water's binding among O on Ru and CO's barrier to burning among O on Rh (with 0.44 of a layer, against the measured 0.5), and the mean absolute error was 0.18 eV (20% of the mean size) in rev-vdW-DF2, 0.33 (37%) in r²SCAN+rVV10, 0.18 (21%) in optB88-vdW and 0.27 (30%) in RPBE. These are too few for a pass.", "A lower arrangement may exist. A fragment that is no step's reactant has seldom had such a start.", "Of 161 random states and tops on covered faces, a search twice as long from another seed found one lower by over 0.1 eV for 29 (18%), by 1.12 eV at most, and only a higher one for 25. It found one for 1 of the 2 that had none.", "In 14 random cases with no spin in the narrower cells, VASP's r²SCAN+rVV10 gave the saddles' heights over their two ends within 0.008 eV of this program's on average (1.0% of their mean size), and 0.04 eV at worst."], "outcome": "The top is a saddle that was converged on DFT's forces, with a negative curvature along its mode. DFT relaxations from its two sides gave the structures before and after it. Those could stop at 0.05 eV/Å, so either may be a shelf and no true minimum.", "top_above_the_reactants_eV": {"covered": {"rev-vdW-DF2": 0.05, "r²SCAN+rVV10": 0.04, "optB88-vdW": 0.06, "RPBE": 0.15, "range": "0.11 eV, of values near zero (0.02 eV without RPBE)"}, "clean": {"rev-vdW-DF2": 0.02, "r²SCAN+rVV10": 0.02, "optB88-vdW": 0.03, "RPBE": 0.03}}, "top_above_the_free_molecule_eV": {"covered": {"rev-vdW-DF2": -1.39, "r²SCAN+rVV10": -1.64, "optB88-vdW": -1.4, "RPBE": -0.06, "range": "1.58 eV, 141% of their mean size (0.25 eV without RPBE)", "signs": "agree"}, "clean": {"rev-vdW-DF2": -3.47, "r²SCAN+rVV10": -3.92, "optB88-vdW": -3.18, "RPBE": -2.19}}, "top_above_the_products_eV": {"covered": {"rev-vdW-DF2": 0.42, "r²SCAN+rVV10": 0.5, "optB88-vdW": 0.38, "RPBE": 0.29, "range": "0.21 eV, 53% of their mean size (0.12 eV without RPBE)"}, "clean": {"rev-vdW-DF2": 0.7, "r²SCAN+rVV10": 0.76, "optB88-vdW": 0.52, "RPBE": 0.68}}, "reaction_energy_eV": {"covered": {"rev-vdW-DF2": -0.37, "r²SCAN+rVV10": -0.46, "optB88-vdW": -0.32, "RPBE": -0.15, "range": "0.31 eV, 95% of their mean size (0.14 eV without RPBE)", "signs": "agree"}, "clean": {"rev-vdW-DF2": -0.68, "r²SCAN+rVV10": -0.74, "optB88-vdW": -0.48, "RPBE": -0.65}}, "rise_of_the_top_from_the_clean_face_eV": {"rev-vdW-DF2": 2.09, "r²SCAN+rVV10": 2.29, "optB88-vdW": 1.78, "RPBE": 2.13, "range": "0.51 eV, 25% of their mean size (0.51 eV without RPBE)", "signs": "agree"}, "entrance": "PET-MAD pressed the molecule through the layer onto the slab and lifted it off in several ways, and DFT relaxed only the highest point of the lowest one or two, with the height of its centre held and springs that keep its bonds from stretching far, which can raise it. A point whose layer then moved by over 0.8 Å is passed over, so the easiest way in may be lower. It lay 4.7 Å from the slab, and at -0.21 eV against the free molecule in rev-vdW-DF2. So no clear barrier over the gas was seen, but the potential may hide one further in. The layer moved by up to 0.3 Å in that relaxation, so a point further in may lie higher.", "rates": {"about": "By transition-state theory, at kT/h over the highest in free energy of the top and the two sides, with no tunnelling, diffusion or count of equivalent paths. Where two fragments meet, a constant is per site, and is to be multiplied by both coverages. The adsorbate's atoms vibrate harmonically on a rigid slab, with imaginary modes and those under 50 cm⁻¹ raised to that, which understates the entropy of what is loosely bound. They leave out the layer's own vibrations and the entropy of its arrangements.", "°C": [200, 300, 400], "forward": {"rev-vdW-DF2_zero_point_change_to_the_top_eV": -0.04, "rev-vdW-DF2_prefactor_over_the_top_at_300_°C_per_s": "6.2e+12", "log10_rate_constant_per_s": {"rev-vdW-DF2": [12.6, 12.7, 12.7], "r²SCAN+rVV10": [12.7, 12.7, 12.8], "optB88-vdW": [12.5, 12.6, 12.7], "RPBE": [11.5, 11.8, 12.0], "range": [1.2, 0.9, 0.8], "range_without_RPBE": [0.2, 0.1, 0.1]}}, "backward": {"rev-vdW-DF2_zero_point_change_to_the_top_eV": -0.04, "rev-vdW-DF2_prefactor_over_the_top_at_300_°C_per_s": "1.1e+13", "log10_rate_constant_per_s": {"rev-vdW-DF2": [8.9, 9.7, 10.2], "r²SCAN+rVV10": [8.1, 9.0, 9.6], "optB88-vdW": [9.4, 10.1, 10.6], "RPBE": [10.3, 10.8, 11.2], "range": [2.2, 1.8, 1.6], "range_without_RPBE": [1.3, 1.1, 1.0]}}, "from_the_gas": {"about": "Of an ideal gas that is trapped at every collision, and then either leaves or takes this step, on 15 sites a nm². It assumes a free way to where the path begins, which may be a ready hole in the layer, so the real chance may be orders of magnitude lower.", "collisions_per_site_and_s_at_10_Pa": [8400.0, 7600.0, 7000.0], "log10_chance_per_collision_if_the_way_in_is_free": {"rev-vdW-DF2": [0.0, 0.0, 0.0], "r²SCAN+rVV10": [0.0, 0.0, 0.0], "optB88-vdW": [0.0, 0.0, 0.0], "RPBE": [-4.8, -4.8, -4.8], "range": [4.8, 4.8, 4.8], "range_without_RPBE": [0.0, 0.0, 0.0]}}}, "in_rev-vdW-DF2": {"apart": {"Si3H8*": "Si to 2 Ni; H to 1 Ni (×2)", "H*": "H to 1 Ni and 1 Si", "SiH3SiH2SiH2*": "Si to 2 Ni; Si to 1 Ni"}, "along_the_path": {"before": {"eV_against_the_top_on_the_structures_mesh": -0.06, "parting_Si8–H9_Å": 1.77, "bonded": "Si to 2 Ni; H to 1 Ni (×2)"}, "top": {"eV_against_the_top_on_the_structures_mesh": 0.0, "parting_Si8–H9_Å": 2.23, "bonded": "Si to 2 Ni; H to 1 Ni (×2)"}, "after": {"eV_against_the_top_on_the_structures_mesh": -0.01, "parting_Si8–H9_Å": 2.51, "bonded": "Si to 2 Ni; H to 1 Ni and 1 Si; H to 1 Ni"}}, "at_the_top": {"bonds_to_the_slab_Å": {"Si8–Ni(s)": [2.27, 2.32], "H9–Ni(s)": [1.53], "H11–Ni(s)": [1.58]}, "own_bonds_Å": {"Si1–H2": 1.49, "Si1–H3": 1.49, "Si1–H4": 1.49, "Si1–Si5": 2.34, "Si5–H6": 1.5, "Si5–H7": 1.49, "Si5–Si8": 2.34, "Si8–H10": 1.5, "Si8–H11": 1.71}, "bader_charge_e": 0.07, "bader_charges_e": {"Si1": 2.0, "Si5": 1.34, "Si8": 1.18}, "work_function_eV": {"the_layer_alone": 5.7, "with_it": 5.32}, "wavenumbers_cm-1": "373i 45 57 92 96 130 194 213 250 365 393 414 433 458 497 501 642 647 678 763 846 898 912 924 1062 1578 1727 2130 2140 2151 2164 2171 2207", "to_the_nearest_spectators_Å": ["H10–C(l) 2.75", "H7–C(l) 2.77", "Si1–O(l) 3.46"], "structure_Å": "Si1 0.00 0.00 3.98; H2 -0.41 0.93 5.07; H3 0.15 0.77 2.70; H4 1.31 -0.64 4.31; Si5 -1.57 -1.68 3.56; H6 -1.61 -2.70 4.65; H7 -2.93 -1.14 3.34; Si8 -0.76 -2.85 1.70; H9 0.54 -1.25 0.84; H10 0.37 -3.65 2.27; H11 -1.95 -4.07 1.53; Ni(s) -0.17 -1.92 -0.34; Ni(s) -1.91 -3.77 -0.03; C(l) 2.86 -4.35 1.33; C(l) -5.14 -1.42 1.69; O(l) 3.04 1.25 2.90"}}, "doubts": ["Some of these results are doubtful; see the notes after them."], "notes_on_the_results": {"doubts": ["On PET-MAD 11 of 56 starts of Si3H8* broke up, so it may split where it reaches the slab, as most of those starts put it in a ready hole in the layer. Its state is only the lowest that stayed whole.", "On PET-MAD 71 of 112 starts of Si3H8* on the clean face broke up, so it may split as it lands. Its state is only the lowest that stayed whole."]}, "run_times": ["a search for a fragment's layers with the learned potential PET-MAD (112 atoms): 4,357 s on 16 vCPUs (AMD EPYC).", "anneals by molecular dynamics, and relaxations with a learned potential, and not DFT (84 atoms): 110 s on one shared H100.", "relaxations with a learned potential, and not DFT (84 atoms): 2 s on one shared H100.", "rev-vdW-DF2 relaxation of a slab in our DFT code, 5 runs (84 atoms): 88 to 246 s each on 16 vCPUs (AMD EPYC).", "rev-vdW-DF2 single point on a slab in our DFT code, with a search for lower electronic states, 4 runs (84 to 95 atoms): 28 to 574 s each on 16 vCPUs (AMD EPYC, Intel Xeon).", "a search for a fragment's poses with the learned potential PET-MAD (83 atoms): 1,081 s on 16 vCPUs (AMD EPYC).", "a search for a step's saddles with the learned potential PET-MAD, 2 runs (83 to 95 atoms): 940 to 1,526 s each on 16 vCPUs (AMD EPYC, Intel Xeon).", "a search for a fragment's poses among spectators with the learned potential PET-MAD (95 atoms): 1,136 s on 16 vCPUs (AMD EPYC).", "rev-vdW-DF2 search for a saddle and its ends in our DFT code, with the learned potential PET-MAD choosing the steps (95 atoms): 1,186 s on 16 vCPUs (Intel Xeon).", "r²SCAN+rVV10 single point on a slab in our DFT code, with a search for lower electronic states, 2 runs (84 to 95 atoms): 224 to 256 s each on 16 vCPUs (Intel Xeon).", "optB88-vdW single point on a slab in our DFT code, with a search for lower electronic states, 2 runs (84 to 95 atoms): 100 to 115 s each on 16 vCPUs (Intel Xeon).", "RPBE single point on a slab in our DFT code, with a search for lower electronic states, 2 runs (84 to 95 atoms): 32 to 128 s each on 16 vCPUs (AMD EPYC, Intel Xeon).", "rev-vdW-DF2 force constants of an adsorbate by finite differences in our DFT code, 2 runs (95 atoms): 384 to 461 s each on 16 vCPUs (AMD EPYC)."]}